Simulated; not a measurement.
{"formula": "Ag2ZnIn2S5", "space_group": "Cm", "property": "point defect", "of": {"defect": "In vacancy", "site": ["In", "2a", 0.8092, 0, 0.8003]}, "method": {"name": "HSE06 supercell at one k-point, with the atoms held where r²SCAN left them after a search in PBEsol, and corrected for its size", "program": "VASP 6.6.1, with our DFT code for the band gap and the permittivities, and pydefect 0.10.1 for the correction", "known_error": "This sort of defect wasn't checked systematically, but donors' levels deeper than 0.1 eV were 0.3 eV from measured ones on average, and anion vacancies' 0.5 eV; it binds localised holes less deeply than our study in r²SCAN, by up to 2 eV in the widest gaps."}, "notes": ["At a charge of −1 or above, the vacancy's holes can bond the anions around it in many ways. So further starting structures brought those anions together, or moved one towards the empty site. The most promising new structures, if any, were also relaxed in r²SCAN, and count where it finds them clearly lower. A still lower one isn't ruled out.", "Only the nearest neighbours are listed, so longer bonds may be left out.", "The remaining notes are on the crystal's structure and ground state.", "r²SCAN puts Cu's and Ag's filled d levels too high, so such a compound's gap is typically 0.6 to 1.1 eV too narrow, and can close."], "caution": "Some of these results are doubtful; see the notes after them.", "values": {"host_band_gap_eV": 1.24, "stable_charges": [1, -1, -3], "further_charges_may_be_stable": true, "transition_levels": [{"charges": "+1/-1", "above_valence_band_eV": 0.43, "below_conduction_band_eV": 0.81}, {"charges": "-1/-3", "above_valence_band_eV": 0.85, "below_conduction_band_eV": 0.39}]}, "structure": {"cell": {"a": 20.972, "b": 3.984, "c": 5.849, "beta": 106.12}, "sites": [["Ag", "2a", 0, 0, 0], ["Ag", "2a", 0.2118, 0, 0.206], ["Zn", "2a", 0.4117, 0, 0.4127], ["In", "2a", 0.6032, 0, 0.6118], ["In", "2a", 0.8092, 0, 0.8003], ["S", "2a", 0.1066, 0, 0.8678], ["S", "2a", 0.3167, 0, 0.067], ["S", "2a", 0.5033, 0, 0.2746], ["S", "2a", 0.7061, 0, 0.4747], ["S", "2a", 0.903, 0, 0.6209]], "relaxed_in": "r²SCAN", "starting_structure": "a calculated one, made by putting other elements into a structure from the Materials Project or the Crystallography Open Database and relaxing it with the learned potential PET-OMat"}, "ground_state": {"method": "r²SCAN", "program": "our DFT code", "energy_above_hull_meV_per_atom": 21, "magnetic_order": "none"}, "notes_on_the_results": {"notes": ["Charges from +1 to −3 were calculated, in a supercell of 50 atoms whose images lie 9.9 Å apart. There, at one mean-value k-point, away from Γ, VASP relaxed 26 defect structures with PBEsol, and then, with r²SCAN, the best at each charge that the defect held. A relaxation stops, often at its first step in the second functional, once it is predicted to gain under 4 meV more in the first or 8 meV in the second, and that gain is counted. One that runs out of steps may have up to 50 meV left. The size correction (after Kumagai and Oba) uses a static permittivity of 9.2 to 10.2 by axis. Of two sites it is on the one that is lowest at a charge of −3, by 1.08 eV in PBEsol. Its other charges were started only there, and on another site its levels may differ.", "VASP then ran HSE06 on five of the defect's structures and on the perfect cell, with the atoms held. Those are the states that were stable in r²SCAN or might become so, and the hybrid hasn't tested any other charge. The valence-band top is the perfect cell's highest level, moved by r²SCAN's step from its k-point to the true top, and the gap of 1.2 eV is HSE06's by our DFT code.", "As the Fermi level rises through the gap, the defect's charge goes from +1 to −1, then −3. (+1/−1) lies 0.43 eV above the valence-band top and 0.81 eV below the conduction-band bottom. It takes more than one electron at once (negative U), and there the charge 0 lies 0.32 eV higher by a hydrogen-like estimate. (−1/−3) lies 0.85 eV above the valence-band top and 0.39 eV below the conduction-band bottom. It takes more than one electron at once, but there the charge −2 lies 0.03 eV higher, so near that a negative U isn't shown.", "Counting from the valence-band top, the study from r²SCAN's energies, in the same gap, has (+1/−1) at 0.33 eV; (−1/−2) unsettled at 0.54 eV; (−2/−3) at 0.99 eV. That study's energy at a charge of −2 isn't plain r²SCAN's, whose self-interaction tends to spread a carrier. The trapped hole's energy is taken from its orbital, as calculated in the same structure without that carrier.", "At a charge of −3, its 4 nearest S (at first 2.45 to 2.51 Å away) move about 0.15 Å inwards. At a charge of −1, one S atom nearby moves 1.4 Å towards the site, and then has 1 S at 2.10 Å and 2 Ag at 2.48 Å. At a charge of +1, one S atom nearby moves 2.3 Å, into the empty site, and then has 2 S at 2.10 Å.", "With self-interaction taken out, the study in r²SCAN traps a hole 0.99 eV from the valence-band top, at a charge of −2. Methods can differ by half an eV or more on such a carrier, even on one structure.", "The study in r²SCAN has these doubts, which the hybrid hasn't tested. With the Fermi level at the conduction-band bottom, Zn on In's site and a distant vacancy of Zn together cost 1.0 eV less, so there this vacancy may turn into such a pair."]}, "run_times": {"this_property": ["Our DFT code, r²SCAN single point (10 atoms, 40 k-points): 11 s on 4 vCPUs (Intel Xeon Platinum 8259CL).", "Our DFT code, HSE06 single point (10 atoms, 100 k-points): 4.2 min on 16 vCPUs (AMD EPYC).", "Our DFT code, r²SCAN single point with band energies (10 atoms, 100 k-points, bands at 4 k-points): 17 s on 4 vCPUs (AMD EPYC).", "Our DFT code, r²SCAN DFPT Γ-point phonons, permittivity and Born charges with their ground state (10 atoms, 160 k-points, further k-points of its own for the field's response): 12 min on 4 vCPUs (Intel Xeon Platinum 8124M).", "pydefect, finite-size charge corrections, 40 runs: 2 to 5 s each on 4 vCPUs, summing to 1.9 min.", "Its runs, timed or not, include those on the perfect crystal, and the semilocal search for the defect's structures."]}}